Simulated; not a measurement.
{"formula": "Sr4PbCeO8", "space_group": "P2/m", "property": "relaxed structure and formation energy", "method": {"name": "r²SCAN", "program": "our DFT code", "known_error": "On oxides and halides in our tests, it missed measured formation enthalpies by 0.07 eV per atom and volumes by 1% on average."}, "notes": ["A learned potential took the relaxation's first steps, and DFT finished it. No distortion of lower symmetry was looked for, except any that an order of spins or orbitals brings, so the crystal may be unstable against one.", "The values with spin–orbit coupling rest on a further run, with no atom moved. All the others leave it out. In our tests on six compounds, our DFT code and VASP differed by 0.01 eV per atom on average in the coupling's effect on the formation energy.", "The hull is built from a list of measured and predicted phases of these elements, in the same method. Most of those were relaxed by a learned potential and then loosely by DFT, which in a few left the potential's cell as it was.", "Without spin–orbit coupling, which lowers free atoms of Tl, Pb, Bi and Po, the cohesive energy is too high.", "A label such as Sr1 counts that element's sites, in the structure's order.", "The formation energy is relative to fcc Sr (ferromagnetic in r²SCAN, unlike the real metal; the moments lower that metal by about 8 meV per Sr atom), fcc Pb, fcc Ce and O₂ molecules.", "Our list of phases has no other structure of this formula, so none was compared.", "The gap in r²SCAN is typically 20 to 30% too narrow, by our tests."], "structure": {"cell": {"a": 6.142, "b": 3.569, "c": 10.24, "beta": 91.4}, "sites": [["Sr", "2m", 0.0702, 0, 0.6848], ["Sr", "2m", 0.4312, 0, 0.176], ["Pb", "1b", 0, 0.5, 0], ["Ce", "1h", 0.5, 0.5, 0.5], ["O", "2m", 0.2229, 0, 0.9508], ["O", "2m", 0.2718, 0, 0.4538], ["O", "2n", 0.139, 0.5, 0.1912], ["O", "2n", 0.3635, 0.5, 0.6957]], "relaxed_in": "r²SCAN", "before_relaxation": {"source": "a calculated one, made by putting other elements into a structure from the Materials Project or the Crystallography Open Database and relaxing it with the learned potential PET-OMat", "space_group": "P2/m", "cell": {"a": 6.189, "b": 3.6, "c": 10.36, "beta": 91.32}, "sites": [["Sr", "2m", 0.0706, 0, 0.6832], ["Sr", "2m", 0.4301, 0, 0.1763], ["Pb", "1b", 0, 0.5, 0], ["Ce", "1h", 0.5, 0.5, 0.5], ["O", "2m", 0.2264, 0, 0.9516], ["O", "2m", 0.2721, 0, 0.4555], ["O", "2n", 0.1382, 0.5, 0.193], ["O", "2n", 0.3651, 0.5, 0.6945]]}}, "values": {"formation_energy_eV_per_atom": -2.801, "energy_above_hull_meV_per_atom": 3, "cohesive_energy_eV_per_atom": 5.42, "band_gap_eV": 2.13, "gap_is_direct": false, "least_direct_gap_eV": 2.26, "density_g_per_cm3": 6.11, "volume_Å3_per_atom": 16.03, "magnetic_order": "none", "formation_energy_with_spin_orbit_eV_per_atom": -2.785, "band_gap_with_spin_orbit_eV": 2.13, "least_direct_gap_with_spin_orbit_eV": 2.26, "dimensions_of_bonding": 3, "is_polar": false, "nearest_neighbours_Å": {"Pb–O": 2.12, "Ce–O": 2.19, "Sr–O": 2.51}, "neighbours": {"Sr1": "7 O at 2.51 to 2.86 Å", "Sr2": "7 O (6 at 2.52 to 2.61 and 1 at 3.03 Å)", "Pb": "6 O (2 at 2.12 and 4 at 2.31 Å) [PbO₆ octahedron, angles 79 to 101°]", "Ce": "6 O (2 at 2.19 and 4 at 2.31 Å) [CeO₆ octahedron, angles 79 to 101°]", "O1": "2 Pb at 2.31 Å and 3 Sr (1 at 2.52, 1 at 2.61 and 1 at 2.86 Å)", "O2": "2 Ce at 2.31 Å and 3 Sr (1 at 2.51, 1 at 2.70 and 1 at 3.03 Å)", "O3": "1 Pb at 2.12 Å and 4 Sr (2 at 2.54 and 2 at 2.55 Å)", "O4": "1 Ce at 2.19 Å and 4 Sr (2 at 2.53 and 2 at 2.54 Å)"}, "shortest_distances_of_other_pairs_Å": {"Sr–Sr": 3.35, "Pb–Pb": 3.57, "Ce–Ce": 3.57, "Sr–Pb": 3.63, "Sr–Ce": 3.74}, "lowest_mixture_of_other_formulas": [{"formula": "Sr2CeO4", "space_group": "Pbam", "share_of_atoms": 0.5, "formation_energy_eV_per_atom": -3.335, "structure_is_from": "the Materials Project"}, {"formula": "Sr2PbO4", "space_group": "Pbam", "share_of_atoms": 0.5, "formation_energy_eV_per_atom": -2.272, "structure_is_from": "the Materials Project"}], "energy_above_that_mixture_meV_per_atom": 3}, "notes_on_the_results": {"notes": ["Through its 7 O, Sr1 shares faces with 2 Sr, edges with 3 Sr, 2 Pb and 2 Ce, and corners with 6 Sr and 2 Ce. Through its 7 O, Sr2 shares faces with 2 Sr, edges with 3 Sr, 2 Pb and 2 Ce, and corners with 6 Sr and 2 Pb. Through its 6 O, Pb shares edges with 8 Sr and 2 Pb, and corners with 4 Sr. Through its 6 O, Ce shares edges with 8 Sr and 2 Ce, and corners with 4 Sr.", "No moments survive from a start with parallel spins.", "The band gap is indirect, from the zone-boundary point k = (0, 0.5, 0.5) to Γ. The least direct gap lies at Γ. Here k is in the reciprocal axes of the conventional cell."]}, "run_times": {"relaxation_and_ground_state": ["The learned potential PET-MAD, first guess at the structure, which DFT may not use (14 atoms): 9 s on 4 vCPUs (AMD EPYC).", "Our DFT code, r²SCAN single point, 2 runs (14 atoms): 19 s (48 k-points, spin-polarised) and 21 s (24 k-points) on 4 vCPUs.", "Our DFT code, r²SCAN single point (14 atoms, 180 k-points): 16 s on 16 vCPUs (AMD EPYC).", "Our DFT code, r²SCAN relaxation (14 atoms, 48 k-points, 6 steps): 66 s on 4 vCPUs (Intel Xeon 6975P-C).", "Our DFT code, r²SCAN single point with band energies, 2 runs (14 atoms, 48 k-points): 23 s (bands at 91 k-points) and 35 s (bands at 26 k-points) on 4 vCPUs (Intel Xeon).", "Our DFT code, r²SCAN+SOC single point with band energies (14 atoms, 24 k-points, bands at 13 k-points): 23 s on 16 vCPUs (AMD EPYC).", "Together these used 22 vCPU-minutes."]}}